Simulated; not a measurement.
{"formula": "Zn(AsF6)F", "space_group": "Imma", "property": "large polarons", "method": {"name": "r²SCAN, by Fröhlich's model and Feynman's solution of it, from the band masses, the Born charges and the vibrations at Γ", "program": "dft", "known_error": "In our tests on six simple semiconductors and halides, the electrons' coupling lay within 20% of the value that follows from measurements in five (listed by Devreese, arXiv:cond-mat/0004497) and was half of it in CuCl (whose measured phonon we took from memory), and holes, edges of d or f bands and compounds of Pb, Bi or Po weren't tested."}, "notes": ["Spin–orbit coupling is left out. Where an edge is made of the levels of As, other than s levels, it can change that carrier's mass severalfold, and the other values change with the mass.", "Masses are in electron masses, at the polar phonons' energy from each band edge, and α is the Fröhlich coupling. The model leaves out short-range forces, which can trap a carrier whatever its α.", "The remaining notes are on the crystal's structure and ground state.", "The gap of a halide in r²SCAN is typically 25 to 35% too narrow, by our tests."], "caution": "Some of these results are doubtful; see the notes after them.", "values": {"electron_frohlich_coupling": 5.35, "electron_polaron_binding_meV": 224, "electron_polaron_mass_m_e": 3.5, "hole_frohlich_coupling": 10.2, "hole_polaron_binding_meV": null, "hole_polaron_mass_m_e": null, "mean_longitudinal_polar_phonon_meV": 39}, "structure": {"cell": {"a": 7.064, "b": 10.792, "c": 6.656}, "sites": [["Zn", "4c", 0.25, 0.25, 0.25], ["As", "4a", 0, 0, 0], ["F", "4e", 0, 0.25, 0.3457], ["F", "8h", 0, 0.0249, 0.7475], ["F", "16j", 0.1768, 0.1141, 0.0288]], "relaxed_in": "r²SCAN", "starting_structure": "a guess, made by putting other elements into another crystal's structure, and relaxing or resizing it with learned potentials"}, "ground_state": {"method": "r²SCAN", "program": "dft", "energy_above_hull_meV_per_atom": 1, "magnetic_order": "none"}, "notes_on_the_results": {"notes": ["ε∞ is 1.99 and ε₀ is 5.81, and 1/ε∞ − 1/ε₀, as a mean over directions, is 0.323. The longitudinal polar modes that screen most lie between 20 and 86 meV. One mean stands for them only roughly.", "Electrons, at Γ: the conductivity mass is 0.70, and α uses ⟨√m⟩² = 0.71. Summed over the polar modes, α is 5.35, and with a mean phonon of 39 meV the length √(ħ/2mω) is 11.8 Å. The polaron is bound by 224 meV, and its mass is 3.5.", "Holes, at Γ: the conductivity mass is 2.2, and α uses ⟨√m⟩² = 2.5. Summed over the polar modes, α is 10.17, and with a mean phonon of 39 meV the length √(ħ/2mω) is 6.2 Å. The polaron is bound by 534 meV, and its mass is 560. With the band's anisotropy, the coupling is taken to add to the polaron's mass as α = 11.75 would in a round band. By direction and band, the masses run from about 1.2 to 5.7 or more, so one mass stands for them only roughly. The polaron's binding and mass count as no value, since so strongly coupled a carrier may well trap itself and hop, which a large polaron's model doesn't describe."]}, "run_times": {"this_property": ["r²SCAN DFPT Γ-point phonons, permittivity and Born charges with their ground state (18 atoms, 48 k-points, further k-points of its own for the field's response): 41 s on 16 vCPUs (AMD EPYC).", "r²SCAN single point with band energies (18 atoms, 48 k-points, bands at 56 k-points): 7 s on 16 vCPUs (AMD EPYC).", "Together these used 13 vCPU-minutes."]}}